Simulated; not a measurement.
{"material": "amorphous As₁₁Ge₁₁Se₆₂Te₁₆", "nominal_atomic_percent": {"As": 11.0, "Ge": 11.0, "Se": 62.0, "Te": 16.0}, "how_its_cells_were_made": "A learned potential (a NEP) cooled 6 melts of about 100 atoms (starting temperature 1200 K) at 0.7 K/ps, under 0.3 GPa, and another, PET-MAD, annealed them. VASP, in r²SCAN+rVV10 without spin, then relaxed each glass's atoms and volume at 0 K. The melts were cooled under a load, which was chosen to bring six trial glasses near their measured densities. So fast a quench leaves more disorder than a real glass has, and the composition may really crystallise or unmix.", "cell": "Number 2 of 6. One cell's values scatter about the glass's.", "atoms_in_the_cell": {"As": 12, "Ge": 11, "Se": 63, "Te": 16}, "structure": {"method": "A learned potential's quench, last relaxed in r²SCAN+rVV10 by our DFT code.", "cubic_cell_side_angstrom": 14.713, "positions_angstrom": {"As": [[13.79, 10.8, 1.67], [5.28, 4.96, 6.53], [5.82, 6.28, 9.97], [3.99, 9.07, 1.37], [4.72, 2.1, 3.9], [13.11, 3.39, 5.05], [4.33, 12.93, 3.84], [14.22, 0.99, 14.62], [3.89, 14.58, 13.87], [8.69, 1.08, 14.36], [12.47, 13.49, 7.69], [9.15, 3.32, 3.26]], "Ge": [[3.05, 12.51, 8.81], [11.04, 1.02, 2.18], [5.83, 2.81, 13.53], [3.77, 0.48, 6.81], [13.7, 11.54, 5.19], [12.07, 8.1, 0.03], [11.76, 0.43, 11.83], [1.83, 12.71, 12.35], [2.6, 2.55, 0.92], [13.05, 12.26, 11.77], [6.59, 10.95, 2.64]], "Se": [[5.51, 14.01, 5.67], [4.55, 7.64, 8.45], [14.28, 6.24, 12.68], [7.89, 7.55, 10.25], [6.35, 9.26, 0.96], [10.11, 4.37, 6.62], [2.21, 0.3, 12.17], [12.36, 2.07, 13.46], [14.61, 12.07, 13.57], [14.52, 10.54, 7.24], [14.3, 8.67, 0.7], [10.28, 1.46, 4.4], [4.94, 1.29, 8.65], [2.73, 5.61, 11.27], [13.12, 10.36, 10.3], [7.4, 10.93, 11.92], [3.86, 7.25, 3.04], [11.0, 13.05, 12.67], [0.52, 4.06, 4.14], [10.43, 13.11, 9.0], [14.08, 1.36, 5.96], [13.14, 4.8, 7.08], [13.24, 0.18, 2.03], [0.34, 3.19, 0.47], [6.4, 3.27, 5.2], [11.32, 9.87, 13.39], [2.61, 0.2, 1.25], [3.71, 12.17, 13.66], [3.87, 10.91, 7.33], [6.47, 6.95, 5.71], [10.63, 3.19, 1.32], [3.48, 3.15, 13.48], [9.58, 6.04, 8.18], [12.37, 5.88, 14.04], [6.8, 2.16, 0.85], [1.48, 11.5, 10.31], [12.35, 1.19, 7.57], [4.91, 10.61, 4.26], [5.94, 13.16, 2.02], [6.73, 4.6, 8.45], [10.36, 8.09, 1.68], [6.09, 6.61, 3.45], [8.68, 12.81, 7.45], [6.49, 1.24, 11.84], [1.81, 14.13, 7.64], [9.39, 14.22, 1.3], [3.78, 3.88, 2.48], [2.84, 2.12, 5.39], [13.55, 5.43, 10.61], [1.39, 11.18, 2.27], [1.23, 3.01, 8.7], [8.78, 10.96, 3.54], [9.02, 4.31, 13.08], [5.08, 13.2, 9.81], [10.0, 1.43, 10.57], [13.64, 14.29, 10.6], [10.06, 3.74, 11.06], [0.54, 5.86, 6.99], [13.01, 9.8, 3.75], [6.76, 4.85, 12.71], [14.46, 7.53, 5.51], [7.34, 14.2, 13.15], [11.75, 12.85, 5.49]], "Te": [[9.83, 10.61, 1.2], [3.64, 3.48, 9.48], [3.36, 7.23, 14.26], [0.9, 12.91, 4.06], [11.47, 7.85, 8.03], [14.61, 6.27, 3.15], [14.41, 3.02, 10.71], [2.4, 9.13, 12.54], [11.02, 8.96, 10.88], [10.18, 5.52, 4.32], [8.18, 10.33, 7.6], [2.42, 7.75, 10.08], [7.23, 8.51, 12.55], [1.84, 9.36, 6.28], [5.72, 10.67, 9.94], [10.22, 9.23, 6.0]]}}, "density": {"method": "The volume that VASP's r²SCAN+rVV10 gave after the learned potential's quench.", "known_error": "It was about 4% under the measured density in 32 chalcogenide glasses and films.", "g_per_cm3": 4.54}, "thermal_conductivity": {"method": "Calculated by the harmonic theory of Allen and Feldman, in r²SCAN+rVV10 without spin, by our plane-wave PAW DFT code. That relaxed the cell's atoms again at its volume, to 0.003 eV/Å, and found its force constants by perturbation theory, at 300 eV and Γ. They were interpolated to 4×4×4 wavevectors, with the long-ranged forces of the Born charges. A mode's diffusivity sums its couplings to the others by the heat flux, and we gave that sum's delta function a Gaussian's standard deviation of 0.34 meV, which is four spacings of the lower half of the modes. The modes have Bose–Einstein statistics, and the structure is frozen at every temperature. Anharmonicity, the long free paths of sound waves, any electrons' heat and a film's interfaces are left out.", "known_error": "It usually reads low, and it failed its check on changes. For about 35 chalcogenide glasses and films at room temperature, it gave a median of about 0.75 of the measured value, and 0.6 to 1.15 for eight in ten. Most bulk selenides read about 0.7, as did Ge₂Sb₂Te₅, the best-measured film, while one laboratory's films and two Te-rich glasses mostly read high. It followed the changes among bulk Ge–Ga–Se glasses, but among like tellurides it did worse than assuming none. Other temperatures are unchecked, and many such glasses soften or crystallise below 600 K.", "at_300_k_w_per_m_k": 0.136, "along_x_y_and_z_at_300_k_w_per_m_k": [0.127, 0.142, 0.139], "by_temperature_w_per_m_k": {"100 K": 0.125, "150 K": 0.131, "200 K": 0.134, "250 K": 0.135, "300 K": 0.136, "400 K": 0.136, "500 K": 0.137, "600 K": 0.137}}, "dielectric_response": {"method": "Perturbation theory in r²SCAN+rVV10 by our DFT code, on one shifted k-point, with the ions' part from the harmonic modes at Γ. One soft mode can dominate that part in a cell.", "known_error": "These weren't checked against measurements, and defect levels in a quenched cell's gap can inflate them. In 99 chalcogenide cells the electronic constant was a median 6% above that of a method in VASP, and the static one 9%. In this cell, the program warned that the k-points may be too few for this response.", "electronic_dielectric_constant": 8.35, "static_dielectric_constant": 12.1, "mean_born_charges_e": {"As": 1.86, "Ge": 2.6, "Se": -0.99, "Te": 0.71}}, "run_times": ["r²SCAN+rVV10 relaxation, perturbation theory with a field and Allen–Feldman sums in our DFT code (102 atoms): 2,798 s on 16 vCPUs (AMD EPYC)."]}